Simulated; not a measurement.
{"formula": "La6Ru2Sn", "space_group": "C2/m", "property": "electric field gradients and quadrupole couplings", "method": {"name": "r²SCAN", "program": "dft", "known_error": "In our tests on 74 crystals, 83 quadrupole couplings of various elements lay typically 10% from the measured ones, and within 25% four times in five, though small ones can be far off."}, "notes": ["The gradients are for atoms at rest. Vzz is the tensor's principal value of largest size. A coupling is the size of eQVzz/h, for the isotope's tabulated quadrupole moment Q (Stone, IAEA, INDC(NDS)-0833, 2021). A site's number counts its element's sites in the structure's order.", "Spin–orbit coupling is left out, which can move the gradients at and beside Sn. In our tests it moved some heavy elements' by next to nothing, and Bi's in Bi₂Se₃ by over half."], "caution": "Some of these results are doubtful; see the notes after them.", "values": {"sites": {"La1": {"Vzz_1e21_V_per_m2": -13.6, "asymmetry": 0.14, "Vzz_axis": "at 18° to its shortest bond (to Ru)", "isotope": "139La", "quadrupole_coupling_size_MHz": 67.6, "highest_NQR_line_MHz": 14.5}, "La2": {"Vzz_1e21_V_per_m2": 18.8, "asymmetry": 0.54, "Vzz_axis": "along c (towards a neighbouring Ru)", "isotope": "139La", "quadrupole_coupling_size_MHz": 93.9, "highest_NQR_line_MHz": 19.5}, "La3": {"Vzz_1e21_V_per_m2": -5.66, "asymmetry": 0.48, "Vzz_axis": "towards a neighbouring Ru", "isotope": "139La", "quadrupole_coupling_size_MHz": 28.2, "highest_NQR_line_MHz": 5.9}, "Ru": {"Vzz_1e21_V_per_m2": 11.4, "asymmetry": 0.33, "isotope": "101Ru", "quadrupole_coupling_size_MHz": 127, "highest_NQR_line_MHz": 37.3}, "Sn": {"Vzz_1e21_V_per_m2": -4.63, "asymmetry": 0.49}}}, "structure": {"cell": {"a": 11.306, "b": 4.998, "c": 9.435, "beta": 96.1}, "sites": [["La", "4i", 0.0967, 0, 0.3621], ["La", "4i", 0.297, 0, 0.8881], ["La", "4i", 0.3961, 0, 0.3208], ["Ru", "4i", 0.2605, 0, 0.6279], ["Sn", "2a", 0, 0, 0]], "relaxed_in": "r²SCAN", "starting_structure": "a calculated one from the Alexandria database"}, "ground_state": {"method": "r²SCAN", "program": "dft", "energy_above_hull_meV_per_atom": 77, "magnetic_order": "none"}, "notes_on_the_results": {"notes": ["At Ru and Sn, a coarser mesh of k-points may change the gradient by up to a quarter, or by 0.04 × 10²¹ V/m² where it is small."]}, "run_times": {"this_property": ["r²SCAN single point with electric field gradients, 2 runs (9 atoms): 22 s (784 k-points) and 51 s (1,620 k-points) on 16 vCPUs (AMD EPYC)."]}}